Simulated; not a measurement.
{"formula": "Ti3O(PO4)3", "space_group": "P2_1/m", "property": "altermagnetism and spin splitting", "method": {"name": "r²SCAN+U (U = 1.4 eV on Ti)", "program": "dft", "known_error": "Its classing of a given order agreed with a second analysis for all 137 antiferromagnets in our tests, and r²SCAN overstated the largest splitting by 40% in the one metal that we set against photoemission (Yang et al., arXiv:2405.12575)."}, "notes": ["These values belong to the calculated collinear order, which may well not be the real one, and another order would have others.", "The splittings leave out spin–orbit coupling, and are between each band and the same band of the other spin at its k-point. A mean splitting is over a mesh of 251 k-points that is skewed to keep off the planes where symmetry allows no splitting. Bands are paired in order of energy, which understates a splitting where they cross.", "The remaining notes are on the crystal's structure and ground state.", "r²SCAN+U can choose the wrong magnetic order, or give one to a crystal that really has none.", "A U can give moments to a compound with one d electron that really has none, as it does the metal SrVO₃, and VO₂, whose ions really pair."], "structure": {"cell": {"a": 7.674, "b": 6.349, "c": 10.287, "beta": 97.98}, "sites": [["Ti", "2a", 0, 0, 0], ["Ti", "2e", 0.2103, 0.25, 0.5568], ["Ti", "2e", 0.6464, 0.25, 0.8139], ["P", "2e", 0.2635, 0.25, 0.2311], ["P", "2e", 0.3002, 0.25, 0.8749], ["P", "2e", 0.7837, 0.25, 0.5196], ["O", "2e", 0.0909, 0.25, 0.1315], ["O", "2e", 0.2142, 0.25, 0.3731], ["O", "2e", 0.3379, 0.25, 0.7285], ["O", "2e", 0.4913, 0.25, 0.9448], ["O", "2e", 0.6655, 0.25, 0.6248], ["O", "2e", 0.8628, 0.25, 0.9009], ["O", "2e", 0.9818, 0.25, 0.5847], ["O", "4f", 0.1992, 0.0534, 0.903], ["O", "4f", 0.2451, 0.5518, 0.5643], ["O", "4f", 0.3682, 0.0541, 0.2087]], "relaxed_in": "r²SCAN+U (U = 1.4 eV on Ti)", "starting_structure": "a calculated one from the Materials Project"}, "values": {"is_altermagnet": true, "largest_spin_moment_within_a_sphere_μB": 0.68, "wave_type": "d", "mean_splitting_in_the_top_1_eV_of_filled_states_eV": 0.001, "mean_splitting_in_the_bottom_1_eV_of_empty_states_eV": 0.002, "largest_splitting_in_those_filled_states_eV": 0.003, "is_clearly_below_other_sorts_of_order": false, "best_other_order_less_best_altermagnet_meV_per_magnetic_atom": 0.0}, "ground_state": {"method": "r²SCAN+U", "program": "dft", "energy_above_hull_meV_per_atom": 33, "magnetic_order": "antiferromagnetic"}, "notes_on_the_results": {"notes": ["In the calculated order, spins are opposed in all of the Ti1–Ti1 pairs at 3.17 Å. An element's sites are numbered as they come in the structure. The real crystal's pattern can be another.", "It is an altermagnet, of d-wave type. No translation or inversion takes one spin's atoms to the other's, but a twofold screw rotation does. So the two spins' bands are split, with a sign that changes across two surfaces through Γ. Of the orders that were searched, the best that isn't an altermagnet lies within 0.5 meV per magnetic atom of it, which is too close to rank. That compares the best order of each sort on the structure and k-points of the search's rougher runs, and so leaves out what each gains by relaxing. The two oppose about the same shares of the near pairs of spins, so a list of orders by those shares may show them as one. An order that alternates from cell to cell is no altermagnet. For each of the 7 distinct ways to double the cell, the one that is most like this order was also run, with no atom moved from this order's own relaxed structure. The lowest of those, which alternates across the (001) planes, lies within 0.5 meV per magnetic atom of it, which is too close to rank. The energy that is given for the best other order counts the lowest of the doubled cells too."]}, "run_times": {"this_property": ["r²SCAN+U single point with band energies (38 atoms, 72 k-points, bands at 125 k-points, spin-polarised): 60 s on 16 vCPUs (AMD EPYC).", "r²SCAN+U single point, 8 runs (spin-polarised): from 34 s (38 atoms, 64 k-points) to 1.9 min (76 atoms, 32 k-points) on 16 vCPUs, summing to 11 min.", "Together these used 3.1 vCPU-hours."]}}